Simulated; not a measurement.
{"material": "amorphous Si₀.₆Hf₀.₄O₁.₄₅N₀.₃₆ on GaN", "family": "amorphous insulators on GaN and silicon carbide", "design": {"channel": "GaN", "host": "Si", "guest": "Hf", "share": 0.4, "nitrogen": 0.2}, "what": "one cell of amorphous Si₀.₆Hf₀.₄O₁.₄₅N₀.₃₆", "formula": "Hf16N14O59Si24", "method": "Quenched from the melt with the learned potential PET-MAD, which also gave the vibrations, and relaxed with its cell in r²SCAN (our DFT code). The gap with vibrations is from one snapshot, so its difference from the gap at rest is noisy. A gap is at Γ. It passes over one filled level for every 20 anions, and up to as many empty ones that are spread over fewer than ten atoms. The optical permittivity is from r²SCAN in VASP.", "check_against_measurements": {"summary": "Barriers for holes were compared with 18 photoemission values from three groups, mostly of simple oxides on GaN. A change of insulator within one group's values was 0.63 eV off, against 1.03 eV for predicting no change, but among the metal oxides alone it was hardly better than predicting no change. Barriers for electrons failed the same check (1.6 eV off, no better than no change), and oxynitrides, the interface's own dipole and the other properties are unchecked.", "properties": {"barrier for holes": {"bar": "missed, with an error in a change of 0.63 eV, where 0.5 was allowed and predicting no change gives 1.03", "least_change_taken_as_resolved": "0.65 eV"}}, "failed": {"barrier for electrons": "an error in a change of 1.63 eV, against a bar of 0.50 and 1.60 for predicting no change"}}, "known_limit": "Against 12 measured cases on GaN and SiC, ten of this method's conduction edges were within about 0.8 eV, as often high as low. MgO's was about 3 eV too low, and that of an oxide of Al and Ti 1.5 eV too high. So a change in the barrier for electrons between insulators was no better than predicting none.", "caveats": ["By our own rule, a cell is partly crystallised if its cations' strongest Bragg peak is over half a perfect crystal's. Glassy ones have 0.15 to 0.4 of it, and some lie between.", "The hybrid's gaps of these glasses can miss those of real films by about 2 eV either way. Silica's is 9.9 eV against a measured 8.9 (Afanas'ev and Stesmans, 2000), and MgO's barriers on GaN are 2.3 eV for holes and 0.1 for electrons, against a measured 1.2 and 2.8 (Supardan and colleagues, 2019)."], "quench_ps": 14.1, "partly_crystallised": false, "density_g_cm3": 4.853, "optical_permittivity_zz": 3.114, "gap_ev": {"r2scan": 3.8, "hse06": 4.737, "dielectric_dependent_pbe0": 6.094, "dielectric_dependent_pbe0_with_vibrations": 6.136}, "cations": {"Hf": {"anions_around": 5.938, "median_bond_angstrom": 2.114}, "Si": {"anions_around": 4.0, "median_bond_angstrom": 1.642}}, "largest_force_left_ev_angstrom": 0.039, "structure_from_learned_potential": {"lattice_angstrom": [[11.735, 0.0, 0.0], [0.0, 11.735, 0.0], [0.0, 0.0, 11.735]], "sites_fractional": [["O", 0.8945, 0.3015, 0.8572], ["O", 0.5688, 0.2793, 0.1364], ["O", 0.6303, 0.1769, 0.9141], ["O", 0.3657, 0.2072, 0.5966], ["Si", 0.4775, 0.7118, 0.718], ["Si", 0.5925, 0.1335, 0.4], ["Hf", 0.5649, 0.7842, 0.0034], ["Si", 0.4385, 0.5897, 0.8728], ["O", 0.917, 0.3605, 0.1969], ["O", 0.7278, 0.8185, 0.9017], ["N", 0.382, 0.8124, 0.7355], ["Si", 0.218, 0.1706, 0.2327], ["O", 0.0225, 0.6191, 0.5347], ["N", 0.0215, 0.5821, 0.17], ["O", 0.5821, 0.2427, 0.6773], ["Si", 0.7892, 0.7826, 0.1895], ["Hf", 0.71, 0.7313, 0.7281], ["O", 0.744, 0.3992, 0.6027], ["O", 0.2015, 0.7267, 0.6059], ["Hf", 0.7473, 0.3164, 0.1558], ["O", 0.0553, 0.455, 0.3616], ["Hf", 0.2971, 0.3796, 0.9911], ["O", 0.8323, 0.9078, 0.2305], ["Si", 0.2863, 0.7396, 0.3061], ["O", 0.8682, 0.7277, 0.0936], ["O", 0.2682, 0.7261, 0.1681], ["Si", 0.0894, 0.3221, 0.3902], ["O", 0.7857, 0.8738, 0.4423], ["O", 0.6095, 0.7259, 0.4127], ["O", 0.9811, 0.2579, 0.4478], ["O", 0.4644, 0.0748, 0.751], ["N", 0.2998, 0.5073, 0.1161], ["O", 0.6637, 0.7986, 0.1426], ["Hf", 0.8, 0.175, 0.9209], ["O", 0.3106, 0.4209, 0.6087], ["N", 0.433, 0.89, 0.9523], ["N", 0.7334, 0.3884, 0.0077], ["O", 0.0367, 0.0477, 0.5363], ["O", 0.8453, 0.1243, 0.5828], ["Si", 0.1206, 0.7071, 0.4937], ["Si", 0.3457, 0.6428, 0.0846], ["Si", 0.1454, 0.0768, 0.9847], ["O", 0.195, 0.6596, 0.3808], ["Si", 0.9388, 0.1313, 0.4828], ["O", 0.8047, 0.6949, 0.3082], ["O", 0.8455, 0.485, 0.4443], ["O", 0.0779, 0.9585, 0.9754], ["O", 0.5765, 0.7333, 0.6282], ["Si", 0.4153, 0.5075, 0.6096], ["O", 0.5414, 0.0951, 0.5223], ["Si", 0.8277, 0.8937, 0.8413], ["Hf", 0.573, 0.3323, 0.9513], ["Si", 0.5029, 0.6365, 0.4055], ["O", 0.0648, 0.7337, 0.9866], ["N", 0.9618, 0.848, 0.8084], ["O", 0.851, 0.1832, 0.085], ["O", 0.4144, 0.69, 0.318], ["Si", 0.3348, 0.8086, 0.8781], ["Hf", 0.0738, 0.3246, 0.8034], ["O", 0.6598, 0.2565, 0.4019], ["Si", 0.2474, 0.8325, 0.6848], ["Si", 0.7976, 0.9737, 0.346], ["O", 0.4848, 0.0777, 0.0883], ["Hf", 0.8928, 0.5389, 0.602], ["O", 0.1235, 0.375, 0.0549], ["N", 0.3321, 0.6697, 0.9377], ["O", 0.4135, 0.2563, 0.9546], ["Si", 0.0731, 0.8421, 0.897], ["O", 0.4922, 0.1482, 0.3078], ["N", 0.415, 0.5788, 0.7306], ["O", 0.6488, 0.4096, 0.8046], ["Si", 0.4719, 0.1802, 0.1754], ["Hf", 0.1776, 0.9641, 0.4515], ["O", 0.2765, 0.866, 0.3537], ["O", 0.5378, 0.4369, 0.5915], ["Hf", 0.8284, 0.4618, 0.8678], ["O", 0.2003, 0.3052, 0.4679], ["N", 0.1994, 0.8406, 0.8255], ["O", 0.2393, 0.9455, 0.6055], ["O", 0.4832, 0.6657, 0.093], ["Si", 0.9763, 0.6505, 0.0511], ["Hf", 0.6815, 0.4197, 0.431], ["Si", 0.7444, 0.7416, 0.4342], ["Hf", 0.4342, 0.0682, 0.9221], ["Hf", 0.0231, 0.2458, 0.1081], ["Hf", 0.903, 0.5114, 0.283], ["O", 0.9731, 0.4467, 0.728], ["O", 0.068, 0.1878, 0.9318], ["N", 0.1405, 0.1159, 0.1237], ["O", 0.7832, 0.6761, 0.5499], ["Hf", 0.1509, 0.4721, 0.1969], ["O", 0.4512, 0.467, 0.9357], ["N", 0.5553, 0.6838, 0.8498], ["Si", 0.4853, 0.1488, 0.639], ["N", 0.1308, 0.2875, 0.2569], ["N", 0.8485, 0.0388, 0.838], ["O", 0.2674, 0.0792, 0.9243], ["O", 0.7374, 0.4474, 0.2652], ["Hf", 0.9082, 0.9893, 0.6731], ["O", 0.2204, 0.0944, 0.3462], ["O", 0.6777, 0.0403, 0.3446], ["O", 0.2094, 0.4046, 0.8537], ["O", 0.3381, 0.2267, 0.1801], ["Si", 0.6295, 0.37, 0.674], ["O", 0.9246, 0.5553, 0.9626], ["O", 0.4202, 0.6067, 0.5143], ["Si", 0.2595, 0.2942, 0.5913], ["O", 0.0697, 0.8301, 0.4571], ["O", 0.802, 0.5869, 0.7483], ["O", 0.8952, 0.0693, 0.3659], ["O", 0.5579, 0.5148, 0.3752], ["O", 0.1563, 0.2587, 0.6762], ["N", 0.7798, 0.8824, 0.6934]]}, "structure_after_r2scan": {"lattice_angstrom": [[11.609, -0.21, 0.212], [-0.21, 11.785, 0.32], [0.212, 0.32, 11.696]], "sites_fractional": [["O", 0.9125, 0.3041, 0.9081], ["O", 0.5558, 0.2813, 0.1342], ["O", 0.6224, 0.1734, 0.9185], ["O", 0.3537, 0.2028, 0.5898], ["Si", 0.4897, 0.7132, 0.7057], ["Si", 0.5782, 0.1451, 0.394], ["Hf", 0.5784, 0.7767, 0.9969], ["Si", 0.4438, 0.5918, 0.869], ["O", 0.9069, 0.3601, 0.1967], ["O", 0.7443, 0.7945, 0.8998], ["N", 0.3983, 0.8147, 0.7251], ["Si", 0.2012, 0.1754, 0.2285], ["O", 0.0367, 0.6021, 0.5457], ["N", 0.0181, 0.5875, 0.1626], ["O", 0.5637, 0.2497, 0.6781], ["Si", 0.8013, 0.8015, 0.186], ["Hf", 0.7256, 0.7331, 0.7191], ["O", 0.7427, 0.3929, 0.5891], ["O", 0.2077, 0.7284, 0.6162], ["Hf", 0.7324, 0.3187, 0.1665], ["O", 0.0493, 0.4562, 0.3542], ["Hf", 0.298, 0.3715, 0.9897], ["O", 0.826, 0.9275, 0.2342], ["Si", 0.2993, 0.7436, 0.3066], ["O", 0.8949, 0.7647, 0.092], ["O", 0.2805, 0.7166, 0.1724], ["Si", 0.085, 0.3251, 0.3862], ["O", 0.73, 0.8623, 0.429], ["O", 0.632, 0.642, 0.4174], ["O", 0.9745, 0.2543, 0.4444], ["O", 0.4508, 0.0737, 0.7532], ["N", 0.2973, 0.502, 0.1083], ["O", 0.6769, 0.8024, 0.1327], ["Hf", 0.7929, 0.1685, 0.9354], ["O", 0.3105, 0.4126, 0.6162], ["N", 0.4557, 0.8894, 0.946], ["N", 0.7277, 0.3897, 0.0114], ["O", 0.0326, 0.0389, 0.5274], ["O", 0.8675, 0.1356, 0.6174], ["Si", 0.1312, 0.7013, 0.5044], ["Si", 0.3523, 0.6377, 0.0832], ["Si", 0.1465, 0.0726, 0.9963], ["O", 0.2115, 0.6625, 0.3936], ["Si", 0.9313, 0.1294, 0.4939], ["O", 0.8154, 0.7077, 0.3014], ["O", 0.8329, 0.5062, 0.4364], ["O", 0.0895, 0.9471, 0.9929], ["O", 0.594, 0.7372, 0.6148], ["Si", 0.4128, 0.506, 0.614], ["O", 0.5382, 0.1049, 0.524], ["Si", 0.8396, 0.89, 0.8513], ["Hf", 0.5725, 0.3333, 0.9499], ["Si", 0.4936, 0.6113, 0.3948], ["O", 0.0828, 0.7266, 0.974], ["N", 0.9816, 0.8654, 0.8157], ["O", 0.8281, 0.1803, 0.1021], ["O", 0.4342, 0.7085, 0.3206], ["Si", 0.355, 0.8144, 0.8718], ["Hf", 0.0758, 0.3198, 0.8095], ["O", 0.6522, 0.2687, 0.3819], ["Si", 0.2619, 0.8368, 0.6822], ["Si", 0.7681, 0.9764, 0.3492], ["O", 0.474, 0.0759, 0.101], ["Hf", 0.8889, 0.5308, 0.5987], ["O", 0.1138, 0.377, 0.043], ["N", 0.3441, 0.6743, 0.9364], ["O", 0.4129, 0.2554, 0.9479], ["Si", 0.0928, 0.8483, 0.9005], ["O", 0.4685, 0.1588, 0.3143], ["N", 0.4176, 0.5812, 0.7282], ["O", 0.6602, 0.4018, 0.7997], ["Si", 0.4567, 0.1811, 0.1774], ["Hf", 0.1794, 0.958, 0.4441], ["O", 0.2811, 0.8716, 0.3404], ["O", 0.5422, 0.4488, 0.5929], ["Hf", 0.8354, 0.4639, 0.8758], ["O", 0.1962, 0.3151, 0.4638], ["N", 0.2202, 0.8547, 0.8245], ["O", 0.2488, 0.9466, 0.5938], ["O", 0.4924, 0.6558, 0.0931], ["Si", 0.9771, 0.664, 0.0472], ["Hf", 0.663, 0.435, 0.4208], ["Si", 0.7468, 0.7264, 0.4292], ["Hf", 0.4441, 0.069, 0.9292], ["Hf", 0.0044, 0.2473, 0.1005], ["Hf", 0.8983, 0.5118, 0.2762], ["O", 0.9598, 0.4321, 0.7346], ["O", 0.0774, 0.1765, 0.9261], ["N", 0.1194, 0.1188, 0.1288], ["O", 0.8057, 0.6867, 0.5483], ["Hf", 0.1405, 0.47, 0.1815], ["O", 0.4541, 0.4671, 0.9338], ["N", 0.5641, 0.6844, 0.8381], ["Si", 0.4727, 0.1509, 0.6387], ["N", 0.1206, 0.2911, 0.2517], ["N", 0.843, 0.031, 0.8703], ["O", 0.2766, 0.0721, 0.9489], ["O", 0.7275, 0.4619, 0.2564], ["Hf", 0.9382, 0.9924, 0.6866], ["O", 0.2118, 0.0995, 0.3442], ["O", 0.6552, 0.051, 0.3332], ["O", 0.2189, 0.3955, 0.8474], ["O", 0.3247, 0.2312, 0.1661], ["Si", 0.6296, 0.3702, 0.671], ["O", 0.9066, 0.5778, 0.966], ["O", 0.4131, 0.6021, 0.5111], ["Si", 0.2514, 0.2915, 0.5877], ["O", 0.0737, 0.8197, 0.4635], ["O", 0.8072, 0.585, 0.7446], ["O", 0.8602, 0.0657, 0.3981], ["O", 0.5114, 0.4827, 0.3597], ["O", 0.1436, 0.2524, 0.675], ["N", 0.8029, 0.8889, 0.6989]]}, "run_times": ["r²SCAN and HSE06 on the channel's crystal in our DFT code (4 atoms): 11 s on 16 vCPUs (Intel Xeon).", "melt, quench and vibrations of the glass with PET-MAD, 6 runs (113 atoms): 1,573 to 2,464 s each on 4 vCPUs (AMD EPYC, Intel Xeon).", "r²SCAN relaxation of the glass in our DFT code, 6 runs (113 atoms): 252 to 396 s each on 16 vCPUs (AMD EPYC).", "levels of the glass in our DFT code, once with HSE06 and twice with dielectric-dependent PBE0, 6 runs (113 atoms): 564 to 727 s each on 16 vCPUs (AMD EPYC, Intel Xeon).", "melt and quench of the insulator on the channel with PET-MAD, 10 runs (289 atoms): 620 to 1,483 s each on 16 vCPUs (AMD EPYC, Intel Xeon).", "r²SCAN relaxation of the stack in our DFT code, 10 runs (379 atoms): 554 to 1,099 s each on 16 vCPUs (AMD EPYC, Intel Xeon)."]}